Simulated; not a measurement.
{"formula": "PdSn", "space_group": "P6_3/mmc", "property": "Mössbauer parameters", "of": {"nucleus": "119Sn"}, "method": {"name": "r²SCAN", "program": "dft", "known_error": "In our tests its isomer shifts missed 27 measured ones by 0.12 mm/s on average, and its splittings were typically a quarter off, and too large for tin(II)."}, "notes": ["The parameters are for atoms at rest. Velocities are for the γ ray of 23.87 keV. The splitting has the sign of eQVzz, for the excited level's tabulated quadrupole moment Q of −132 mb (Stone, IAEA, INDC(NDS)-0833, 2021).", "The isomer shift is against CaSnO₃ or SnO₂, from the density at the nucleus by a straight line that is fitted to the measured shifts of 27 sites. How well it ranks similar crystals hasn't been tested.", "Spin–orbit coupling is left out, which can move the gradients at and beside Sn. In our tests it moved some heavy elements' by next to nothing, and Bi's in Bi₂Se₃ by over half."], "structure": {"cell": {"a": 4.092, "c": 5.55}, "sites": [["Pd", "2a", 0, 0, 0], ["Sn", "2c", "1/3", "2/3", 0.25]], "relaxed_in": "r²SCAN", "starting_structure": "a calculated one from the Alexandria database"}, "values": {"sites": {"Sn": {"isomer_shift_mm_per_s": 1.96, "quadrupole_splitting_mm_per_s": -0.58, "Vzz_1e21_V_per_m2": 6.97, "asymmetry": 0, "Vzz_axis": "along c"}}}, "ground_state": {"method": "r²SCAN", "program": "dft", "energy_above_hull_meV_per_atom": 18, "magnetic_order": "none"}, "notes_on_the_results": {"notes": ["By Löwdin's projections, Sn's valence shell holds 1.49 s and 2.54 p electrons, of which the p orbital along the axis of Vzz holds 0.80 electrons, and the two across it 0.87 each on average. These counts move charge from anions to cations, so they compare only between sites with like neighbours, and to about 0.03 electron. In our tests an imbalance of under 0.2 electron followed the gradient poorly. In a few test crystals an s electron was worth about +3.6 mm/s of shift, and a p electron −0.4.", "The remaining notes are on the crystal's structure and ground state.", "The crystal lies 18 meV per atom above another structure of this formula, a measured one (COD 9008938) in space group Pnma."]}, "run_times": {"this_property": ["r²SCAN single point with electric field gradients (4 atoms, 14,580 k-points): 15 s on 16 vCPUs (AMD EPYC).", "r²SCAN single point with electric field gradients (4 atoms, 6,000 k-points): 21 s on 4 vCPUs (AMD EPYC).", "r²SCAN single point (4 atoms, 3,072 k-points): 19 s on 4 vCPUs (AMD EPYC).", "Together these used 6.7 vCPU-minutes."]}}